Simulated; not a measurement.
{"formula": "LaB4", "space_group": "P4/mbm", "property": "the formation energy and the cohesive energy", "method": {"name": "the RPA on formation and cohesion, starting from the crystal as relaxed in r²SCAN", "program": "VASP 6.6.1", "as_run": ["VASP calculated the energy by the RPA, with exact exchange, on r²SCAN's orbitals, for the structure that r²SCAN relaxed, and moved no atom."], "by_quantity": ["formation energy: RPA"], "in_general": "Exact exchange plus correlation in the random-phase approximation (RPA), on r²SCAN's orbitals, for the relaxed crystal, its elements and most free atoms, without vibrations. It takes metals and magnets. In our tests it missed 41 measured formation enthalpies by 0.05 eV per atom on average, and r²SCAN by 0.07. Twelve light insulators' cohesive energies were 0.1 to 0.4 eV per atom below the measurements in Goldzak et al. (2022). VASP gives the exchange and correlation energies. In a second check, our DFT code repeats them for the crystal and most elements, but no free atom. Our own scripts combine and extrapolate runs with several cutoffs, k-meshes, boxes and frozen cores.", "caveats": ["The error is judged from the changes with the k-mesh and from tests against a second program. It leaves out the RPA's own error.", "The RPA's orbitals, r²SCAN's and not PBEsol's, were chosen here partly because they matched measured energies and volumes slightly better, in tests that may have included this crystal."]}, "notes": ["VASP calculated the energy by the RPA, with exact exchange, on r²SCAN's orbitals, for the structure that r²SCAN relaxed, and moved no atom.", "The error is judged from the changes with the k-mesh and from tests against a second program. It leaves out the RPA's own error. Between two forms of one formula the elements cancel, which usually leaves an error of 0.01 to 0.025 eV per atom. The calculations went as far as 20 k-points for LaB₄, with reduced cutoffs on the finest mesh."], "values": {"formation_energy_by_the_RPA_in_eV_per_atom": -0.58, "cohesive_energy_by_the_RPA_in_eV_per_atom": null}, "structure": {"cell": {"a": 7.322, "c": 4.189}, "sites": [["La", "4g", 0.1834, 0.6834, 0], ["B", "4e", 0, 0, 0.2064], ["B", "4h", 0.411, 0.911, 0.5], ["B", "8j", 0.0388, 0.1729, 0.5]], "relaxed_in": "r²SCAN", "starting_structure": "a measured one from the Crystallography Open Database"}, "notes_on_the_results": {"notes": ["Formation energy by the RPA: −0.58 ± 0.03 eV per atom, from double hcp La (space group P6_3/mmc) and α-rhombohedral B (space group R-3m), whose energies were found beforehand. Solid La and B are as r²SCAN+rVV10 relaxed them.", "r²SCAN itself gives a formation energy of −0.623 eV per atom.", "There is no cohesive energy by the RPA, since this set-up has no energy for a free atom of La. r²SCAN itself gives a cohesive energy of 6.36 eV per atom."], "on_the_method": {"uncertainty_of_the_calculation": {"formation energy": "0.03 eV per atom"}}}, "run_times": {"this_calculation": ["Choice of k-meshes: 1 s on 4 vCPUs (AMD EPYC).", "VASP, r²SCAN ground state (20 atoms, 1,296 k-points): 11 min on 16 vCPUs (AMD EPYC).", "VASP, RPA@r²SCAN total energy with its ground state (20 atoms, 4 k-points, 400 eV cutoff, all bands, 267 eV response cutoff): 19 min on 32 vCPUs (AMD EPYC).", "VASP, RPA@r²SCAN total energy at reduced cutoffs with its ground state (20 atoms, 4 k-points, 320 eV cutoff, bands to 220 eV, 150 eV response cutoff): 4.7 min on 16 vCPUs (AMD EPYC).", "VASP, RPA@r²SCAN total energy at reduced cutoffs with its ground state, 2 runs (20 atoms, 320 eV cutoff, bands to 220 eV, 150 eV response cutoff): 11 min (12 k-points) and 32 min (20 k-points) on 32 vCPUs (AMD EPYC).", "Together these used 37 vCPU-hours."]}}